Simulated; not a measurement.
{"material": "amorphous SiO₂/largely crystalline HfO₂ with an oxide layer of 75% Sn and 25% Sc", "family": "dipole layers between amorphous silica and largely crystalline hafnia", "design": {"dopant": "Sc", "codopant": "Sn", "share": 75}, "added_cations_1e14_per_cm2": {"Sc": 1.81, "Sn": 5.44}, "method": "Learned potentials made this structure. NEP89 quenched the two films, and PET-MAD relaxed them, and then, with every mass set to 25 u, melted the middle of the stack at 5000 K, held it at 3200 K for 4.5 ps, cooled it to 1400 K in 9 ps and then to 100 K, and relaxed it. r²SCAN at 500 eV (PAW, Γ point, dipole correction) then relaxed it for up to 12 steps, towards 0.12 eV/Å. Atoms tagged 0 stayed where the potentials put them, and those tagged 2 moved as one body. The undoped stacks' and crystalline oxides' values were calculated beforehand in the DFT code, with the same PAW files. A threshold shift is the vacuum step of a blank, which is the same stack with a layer of HfO₂, less this stack's.", "check_against_measurements": "This method missed its check: for six elements, differences between mean shifts were 0.32 V off, where 0.25 was allowed and predicting no change gives 0.44. That supports a large change's direction, and not its size. The other quantities are unchecked. Measured with Sc alone, in other stacks: −0.05 V for a whole film of its oxide, with fixed charge taken out (Adachi et al., ECS Transactions 11(4), 157, 2007). No measured shift was compared for Sn.", "limits": "There is no silicon channel, gate metal or fixed charge, and the layer was put at the interface by hand. The potentials have no explicit long-range electrostatics. PET-MAD's energies favour large dipoles more than r²SCAN's do, so it probably exaggerates differences between layers. The slab's free faces can set its gap. The melt's height is fixed by an assumed volume for each oxide, which the added thickness mostly repeats.", "note": "This is one small glass. Its step scatters from glass to glass by 0.6 to 1.2 V, depending on the layer, so only the mean of many is a prediction. A state's shares are as the DFT code divides it among the atoms, and another division would give other shares.", "zero_of_the_shifts": "The blank only adds HfO₂ to HfO₂, which should shift nothing, yet its vacuum step lies 0.26 ± 0.05 V from that of the stack with no layer, for an unknown cause. So the zero of these shifts is unsure by about that much, and those from the blank were mostly more negative than the measured ones. This layer's mean shift is negative from the blank and positive from the stack with no layer, so the calculation doesn't show which way it moves a threshold.", "threshold_shift_of_all_cells_V": {"mean": -0.063, "standard_error": 0.071, "cells": 120, "mean_from_the_stack_with_no_layer": 0.221}, "r2SCAN": {"vacuum_step_hafnia_less_silica_eV": -1.771, "slab_gap_eV": 3.104, "highest_filled_state_shares": {"O": 0.95, "Si": 0.0, "Hf": 0.04, "Sc": 0.0, "Sn": 0.0}, "lowest_empty_state_shares": {"O": 0.57, "Si": 0.02, "Hf": 0.07, "Sc": 0.02, "Sn": 0.33}, "threshold_shift_V": 0.149, "largest_force_left_eV_per_angstrom": 0.119, "dopants": {"Sc": {"effective_coordination_number": 4.38, "oxygen_bond_angstrom": 2.068, "share_of_its_oxygens_on_Si": 0.3, "share_of_its_oxygens_on_Hf": 0.5}, "Sn": {"effective_coordination_number": 5.08, "oxygen_bond_angstrom": 2.034, "share_of_its_oxygens_on_Si": 0.19, "share_of_its_oxygens_on_Hf": 0.73}}, "Si_O_Si_bridges": 44, "oxygens_on_one_Si": 8, "O_O_bonds": 0}, "structure_from_the_learned_potentials": {"cell_angstrom": [10.5, 10.5, 29.0], "elements": "O Si O Si O O O Si Si Si Si O O O O O O O Si O O O O O O O O Si Si O O O Si Si Si Si O O O O O Si O Si Si O O Si O O O Si Si Si O O Si O O O O O O O O O O Si Si O O Si O O O O Hf O Hf O Hf O O O O O O O Hf O O O O Hf O Hf Hf Hf Hf Hf O O O O O O O O Hf Hf O O O O O O O O Hf Hf O O Hf O Hf O O Hf O Hf O Hf O O Hf O Hf O Hf Hf O Hf O O O Sc O O O Sn O Sc O O O O O Sn Sn O O Sn O O Sn Sn O", "tags": "11100011011101111000110011011101001011001111000111100000000100000100000112211211111112122112122122112222121111211122211212222222211211212212112211111111111111111111111", "positions_angstrom": [[8.132, 6.29, 12.348], [1.686, 6.614, 12.387], [4.357, 3.422, 11.482], [8.991, 2.382, 6.374], [5.299, 9.043, 7.273], [9.316, 6.219, 5.288], [0.191, 9.496, 12.314], [9.291, 2.133, 11.595], [4.609, 7.704, 7.856], [2.915, 4.142, 11.464], [5.681, 2.495, 11.487], [1.646, 9.928, 9.897], [9.418, 9.768, 7.635], [9.238, 3.748, 11.938], [6.882, 5.601, 9.582], [2.178, 4.141, 9.972], [4.298, 5.284, 9.54], [3.86, 3.095, 8.161], [1.38, 1.75, 6.732], [6.755, 5.609, 5.28], [1.847, 7.251, 13.853], [4.939, 7.691, 9.425], [10.026, 8.776, 5.286], [5.055, 3.831, 6.021], [6.225, 1.59, 14.818], [6.227, 2.434, 9.927], [8.08, 2.36, 7.727], [5.484, 6.273, 10.049], [9.33, 5.389, 11.664], [6.961, 8.789, 12.681], [10.437, 7.407, 7.485], [2.45, 0.839, 13.237], [5.292, 5.45, 5.954], [2.692, 6.386, 6.304], [2.522, 0.666, 9.383], [8.342, 5.941, 8.913], [5.648, 6.628, 11.61], [9.422, 5.499, 10.025], [0.071, 2.704, 6.646], [8.96, 0.892, 5.669], [2.762, 1.511, 10.722], [1.863, 1.727, 12.055], [8.639, 2.246, 15.766], [0.83, 8.986, 10.922], [9.948, 10.167, 6.137], [8.339, 5.241, 7.472], [8.464, 3.611, 5.454], [7.39, 1.662, 9.072], [8.595, 1.595, 10.22], [1.798, 7.736, 11.233], [5.581, 0.983, 12.12], [4.161, 2.634, 6.639], [5.199, 0.071, 7.788], [8.218, 5.172, 5.854], [0.951, 0.298, 6.134], [2.693, 2.35, 5.967], [10.4, 7.28, 5.854], [2.547, 5.174, 7.398], [3.906, 0.121, 8.766], [10.109, 8.534, 9.976], [8.208, 7.57, 8.754], [5.4, 6.366, 7.32], [3.919, 6.022, 5.27], [6.625, 0.3, 8.495], [1.715, 1.569, 8.296], [2.92, 5.613, 12.103], [4.995, 1.237, 6.662], [9.597, 8.398, 8.485], [3.162, 4.442, 8.725], [3.12, 7.67, 7.198], [1.366, 6.71, 5.453], [6.731, 7.134, 12.708], [5.902, 2.114, 17.904], [1.883, 9.614, 23.725], [1.884, 6.116, 23.73], [0.496, 6.242, 20.154], [3.263, 3.496, 19.972], [1.882, 2.613, 23.726], [2.963, 4.5, 16.91], [4.479, 4.749, 15.712], [4.673, 0.727, 19.048], [2.14, 9.12, 16.312], [0.418, 1.068, 18.017], [4.336, 4.261, 18.498], [1.993, 2.886, 16.002], [4.288, 4.366, 21.716], [7.786, 7.065, 16.335], [9.538, 4.372, 21.715], [3.034, 7.865, 23.301], [6.826, 4.863, 17.398], [0.208, 9.66, 19.936], [9.542, 7.864, 21.716], [3.439, 9.264, 18.768], [3.031, 0.864, 23.298], [6.809, 0.867, 21.913], [8.603, 8.834, 16.664], [0.448, 9.614, 22.196], [5.699, 6.116, 22.2], [9.752, 7.728, 19.526], [5.972, 7.895, 19.139], [9.535, 0.87, 21.713], [1.563, 4.366, 21.911], [9.575, 9.618, 23.664], [9.573, 2.618, 23.666], [2.937, 1.649, 19.46], [9.576, 6.116, 23.672], [0.227, 2.641, 20.116], [8.498, 0.219, 17.846], [1.614, 9.912, 18.206], [1.066, 7.393, 15.611], [6.813, 4.367, 21.91], [5.163, 7.452, 17.212], [5.273, 2.588, 20.177], [5.984, 6.075, 19.962], [4.285, 0.865, 21.716], [7.136, 6.115, 23.729], [4.326, 9.617, 23.674], [1.867, 4.322, 18.798], [7.044, 1.067, 16.686], [8.28, 0.866, 23.298], [7.915, 8.225, 18.823], [4.326, 6.113, 23.669], [8.285, 7.865, 23.3], [1.568, 7.865, 21.91], [3.031, 4.363, 23.3], [7.132, 2.618, 23.727], [6.816, 7.864, 21.912], [5.695, 2.617, 22.2], [7.134, 9.614, 23.726], [9.409, 1.192, 19.526], [5.699, 9.671, 20.073], [5.696, 9.615, 22.201], [2.27, 6.284, 16.727], [9.953, 8.742, 15.201], [0.446, 2.616, 22.197], [5.838, 10.047, 17.495], [8.283, 4.366, 23.299], [1.56, 0.865, 21.909], [6.41, 3.908, 19.045], [0.448, 6.117, 22.2], [8.131, 2.73, 19.382], [8.805, 5.248, 16.584], [4.29, 7.871, 21.719], [4.322, 2.615, 23.668], [0.023, 8.401, 17.739], [9.814, 10.236, 13.838], [7.606, 4.669, 14.966], [4.427, 9.897, 14.788], [10.274, 5.91, 15.562], [5.996, 5.962, 15.832], [6.015, 6.918, 14.139], [2.623, 0.878, 15.156], [1.96, 3.291, 12.456], [3.371, 0.614, 17.129], [7.601, 9.971, 15.282], [10.01, 3.78, 17.448], [9.131, 5.86, 18.604], [10.411, 4.468, 19.347], [7.56, 2.914, 14.059], [0.292, 1.554, 11.637], [8.638, 1.445, 12.99], [0.114, 2.222, 16.387], [6.68, 3.393, 12.398], [0.234, 5.875, 12.276], [6.057, 10.298, 13.67], [4.185, 9.188, 16.678], [0.538, 0.788, 15.086]]}, "structure_after_r2SCAN": {"cell_angstrom": [10.5, 10.5, 29.0], "elements": "O Si O Si O O O Si Si Si Si O O O O O O O Si O O O O O O O O Si Si O O O Si Si Si Si O O O O O Si O Si Si O O Si O O O Si Si Si O O Si O O O O O O O O O O Si Si O O Si O O O O Hf O Hf O Hf O O O O O O O Hf O O O O Hf O Hf Hf Hf Hf Hf O O O O O O O O Hf Hf O O O O O O O O Hf Hf O O Hf O Hf O O Hf O Hf O Hf O O Hf O Hf O Hf Hf O Hf O O O Sc O O O Sn O Sc O O O O O Sn Sn O O Sn O O Sn Sn O", "tags": "11100011011101111000110011011101001011001111000111100000000100000100000112211211111112122112122122112222121111211122211212222222211211212212112211111111111111111111111", "positions_angstrom": [[8.201, 6.189, 12.264], [1.746, 6.544, 12.297], [4.387, 3.365, 11.45], [8.991, 2.382, 6.374], [5.299, 9.043, 7.273], [9.316, 6.219, 5.288], [0.262, 9.414, 12.258], [9.372, 2.033, 11.499], [4.609, 7.704, 7.856], [2.94, 4.065, 11.449], [5.685, 2.416, 11.383], [1.676, 9.907, 9.874], [9.418, 9.768, 7.635], [9.298, 3.643, 11.882], [6.889, 5.591, 9.572], [2.18, 4.117, 9.971], [4.303, 5.266, 9.531], [3.86, 3.095, 8.161], [1.38, 1.75, 6.732], [6.755, 5.609, 5.28], [1.917, 7.18, 13.756], [4.939, 7.676, 9.428], [10.026, 8.776, 5.286], [5.055, 3.831, 6.021], [6.349, 1.311, 14.638], [6.243, 2.447, 9.84], [8.08, 2.36, 7.727], [5.486, 6.249, 10.026], [9.398, 5.284, 11.597], [7.084, 8.68, 12.515], [10.437, 7.407, 7.485], [2.554, 0.703, 13.106], [5.292, 5.45, 5.954], [2.692, 6.386, 6.304], [2.527, 0.658, 9.358], [8.342, 5.941, 8.913], [5.66, 6.553, 11.599], [9.446, 5.431, 9.968], [0.071, 2.704, 6.646], [8.96, 0.892, 5.669], [2.82, 1.514, 10.671], [1.918, 1.657, 12.004], [8.756, 2.092, 15.63], [0.891, 8.921, 10.868], [9.948, 10.167, 6.137], [8.339, 5.241, 7.472], [8.464, 3.611, 5.454], [7.404, 1.643, 9.035], [8.615, 1.522, 10.16], [1.859, 7.66, 11.136], [5.596, 0.866, 11.937], [4.161, 2.634, 6.639], [5.199, 0.071, 7.788], [8.218, 5.172, 5.854], [0.951, 0.298, 6.134], [2.693, 2.35, 5.967], [10.4, 7.28, 5.854], [2.547, 5.174, 7.398], [3.906, 0.121, 8.766], [10.141, 8.492, 9.96], [8.208, 7.57, 8.754], [5.4, 6.366, 7.32], [3.919, 6.022, 5.27], [6.625, 0.3, 8.495], [1.715, 1.569, 8.296], [2.981, 5.537, 12.074], [4.995, 1.237, 6.662], [9.597, 8.398, 8.485], [3.162, 4.442, 8.725], [3.12, 7.67, 7.198], [1.366, 6.71, 5.453], [6.82, 7.029, 12.617], [6.055, 1.705, 17.658], [2.116, 9.17, 23.444], [2.117, 5.672, 23.448], [0.71, 5.821, 19.87], [3.455, 3.062, 19.706], [2.114, 2.169, 23.445], [3.14, 4.118, 16.658], [4.634, 4.43, 15.437], [4.877, 0.32, 18.785], [2.304, 8.805, 16.12], [0.607, 0.668, 17.765], [4.52, 3.841, 18.232], [2.174, 2.474, 15.796], [4.521, 3.922, 21.435], [7.936, 6.675, 16.209], [9.77, 3.928, 21.434], [3.267, 7.421, 23.02], [6.968, 4.419, 17.121], [0.444, 9.231, 19.689], [9.774, 7.42, 21.435], [3.667, 8.859, 18.527], [3.263, 0.42, 23.017], [7.042, 0.423, 21.631], [8.692, 8.478, 16.481], [0.681, 9.17, 21.915], [5.932, 5.672, 21.919], [9.92, 7.29, 19.266], [6.117, 7.49, 18.89], [9.767, 0.426, 21.432], [1.796, 3.922, 21.63], [9.807, 9.174, 23.383], [9.805, 2.174, 23.384], [3.121, 1.207, 19.212], [9.809, 5.672, 23.39], [0.431, 2.217, 19.848], [8.679, -0.153, 17.627], [1.829, 9.54, 18.041], [1.143, 7.065, 15.52], [7.046, 3.923, 21.629], [5.288, 7.059, 16.995], [5.472, 2.165, 19.906], [6.181, 5.635, 19.689], [4.517, 0.421, 21.434], [7.368, 5.671, 23.448], [4.558, 9.173, 23.392], [2.065, 3.892, 18.56], [7.26, 0.75, 16.467], [8.513, 0.422, 23.016], [8.081, 7.83, 18.634], [4.558, 5.669, 23.388], [8.517, 7.421, 23.019], [1.801, 7.421, 21.629], [3.263, 3.919, 23.019], [7.365, 2.174, 23.446], [7.048, 7.42, 21.63], [5.928, 2.173, 21.918], [7.367, 9.17, 23.445], [9.602, 0.784, 19.273], [5.927, 9.269, 19.807], [5.929, 9.171, 21.92], [2.394, 5.883, 16.526], [10.028, 8.366, 15.037], [0.678, 2.172, 21.916], [6.1, 9.604, 17.193], [8.515, 3.922, 23.018], [1.792, 0.421, 21.628], [6.586, 3.541, 18.802], [0.68, 5.673, 21.919], [8.336, 2.333, 19.078], [8.948, 4.838, 16.361], [4.523, 7.427, 21.438], [4.555, 2.171, 23.387], [0.188, 7.98, 17.502], [9.724, 9.913, 13.768], [7.719, 4.472, 14.693], [4.521, 9.587, 14.528], [10.389, 5.557, 15.339], [6.148, 5.635, 15.607], [6.186, 6.87, 14.096], [2.699, 0.433, 14.986], [2.009, 3.205, 12.463], [3.644, 0.24, 16.911], [7.837, 9.727, 15.049], [10.264, 3.455, 17.207], [9.256, 5.42, 18.416], [10.611, 4.052, 19.104], [7.64, 2.688, 13.896], [0.377, 1.493, 11.499], [8.732, 1.289, 12.863], [0.283, 1.877, 16.171], [6.714, 3.247, 12.308], [0.304, 5.788, 12.185], [6.091, 10.142, 13.427], [4.381, 8.822, 16.416], [0.578, 0.421, 14.902]]}, "run_times": ["melt and quench of 2 cells with the learned potential PET-MAD, 64 runs (167 atoms): 2,119 to 5,516 s each on 4 vCPUs (AMD EPYC, Intel Xeon).", "r²SCAN relaxation, 127 runs (167 atoms): 116 to 1,240 s each on 16 vCPUs (AMD EPYC, Intel Xeon).", "HSE06 single point, 4 runs (167 atoms): 439 to 842 s each on 16 vCPUs (AMD EPYC, Intel Xeon)."]}